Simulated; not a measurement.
{"formula": "Mg2CoF6", "space_group": "R3", "property": "magnetic ground state among collinear orders", "method": {"name": "r²SCAN+U (U = 2.3 eV on Co)", "program": "dft", "known_error": "On oxides and halides with a U in our tests, it told rightly whether a magnet has a net moment or is an antiferromagnet in 158 of 184, missed measured ordered moments by 0.3 μB on average, and gave an order to 10 of 11 that really have none. Its competing phases and elements may have used any of our builds. Put on one zero, their energies agreed within 0.13 meV per atom in nine of ten, but about one magnetic run in fifty ended in another state."}, "notes": ["The moments are spins alone, and a site's is that within a sphere whose radius is about 0.4 of its atom's shortest bond.", "A label such as F2 counts that element's sites, in the structure's order.", "In our tests on five chlorides and bromides, the gap in r²SCAN with a U was up to 1.5 eV too narrow. We have tested no fluoride, whose gap may be several eV too narrow."], "caution": "Some of these results are doubtful; see the notes after them.", "structure": {"cell": {"a": 5.173, "c": 13.943}, "sites": [["Mg", "3a", 0, 0, 0], ["Mg", "3a", 0, 0, 0.198], ["Co", "3a", 0, 0, 0.5049], ["F", "9b", 0.0115, 0.3399, 0.5916], ["F", "9b", 0.0308, 0.6286, 0.7666]], "relaxed_in": "r²SCAN+U (U = 2.3 eV on Co)", "starting_structure": "a calculated one from the Alexandria database"}, "values": {"magnetic_order": "ferromagnetic", "kind_of_order_is_decided_in_this_method": false, "net_moment_μB_per_formula_unit": 3.0, "magnetisation_T": 0.32, "site_moments_μB": {"Co": 2.63, "F2": 0.03}}, "ground_state": {"method": "r²SCAN+U", "program": "dft", "energy_above_hull_meV_per_atom": 85}, "notes_on_the_results": {"notes": ["The lowest orders that were compared lie within 1 meV per magnetic atom of each other, so in this method the crystal would order only below about 10 K, if at all, unless other pairs of spins couple more strongly.", "The magnetic order is undecided, since the lowest states are too close to rank with confidence. One of them has opposed spins and no net moment, and the values are for another.", "This is the lowest state found from five collinear starts. With the full k-points, and relaxed only where that promised a gain, the best other state, in which the share of Co–Co pairs that are opposed is 2/3 at 5.17 Å and 1/3 at 5.52 Å, lies within 0.1 meV per Co of it.", "The electrons with a U may settle in several states, and this is the lowest that a search found in this cell."]}}